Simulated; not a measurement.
{"formula": "Mg2NiPd", "space_group": "P4/mmm", "property": "optical response and colour of a metal", "method": {"name": "r²SCAN", "program": "dft", "known_error": "In our tests on 21 metals, its reflectance near 633 nm missed the measured one by 4 percentage points in the median, but by 19 to 28 in copper, TiN and AuAl₂, and in an earlier test by 38 in VN."}, "notes": ["The spectrum is that of independent particles, without local fields or spin–orbit coupling. The free electrons' damping isn't calculated, but taken as 0.1 eV. The transitions between bands are smeared by 0.1 eV, and their lifetimes, which would smooth peaks and dips, are left out.", "A reflectance is a flat surface's at normal incidence, and the colour is that of its mirror reflection in daylight. They and ε are means over polarisations. The film is free-standing and has that mean ε, and the sunlight is AM1.5G. The sphere is far smaller than the wavelength, and a value for a range is a mean over photon energy. The dip is the lowest clear local minimum from 390 to 750 nm, and its place is only rough.", "These are the figures of the magnetic order that is given, and can change much with that order. The plasma energy and colour can be far off if the moments are false.", "The lowest plasmon is taken as the first energy at which ε₁ rises through zero with an ε₂ under 2, or under 5 if that zero is sharp. The strongest peak of energy loss can lie far higher. Over 8 eV ε₁ often grazes zero, so the plasmon can be many eV wide, and another zero could have counted. Its energy hasn't been tested against measurement."], "caution": "The crystal's structure or ground state is in some doubt; see the notes after the results.", "structure": {"cell": {"a": 3.087, "c": 6.191}, "sites": [["Mg", "2g", 0, 0, 0.2403], ["Ni", "1c", 0.5, 0.5, 0], ["Pd", "1d", 0.5, 0.5, 0.5]], "relaxed_in": "r²SCAN", "starting_structure": "a calculated one from the Alexandria database"}, "values": {"unscreened_plasma_energy_of_free_electrons_eV": 6.28, "least_unscreened_plasma_energy_over_polarisations_eV": 6.23, "polarisation_of_plasmon_and_onset": "none, as they are those of the mean ε", "lowest_plasmon_eV": 14.29, "interband_onset_eV": null, "reflectance_percent": {"450 nm": 52, "550 nm": 57, "633 nm": 61, "650 nm": 62}, "permittivity_at_633_nm": {"ε1": -6.8, "ε2": 11}, "dip_in_reflectance": {"wavelength_nm": 460, "reflectance_percent": 51}, "interband_ε2": {"0.5 eV": 54, "0.75 eV": 31, "1 eV": 21, "1.25 eV": 16, "1.5 eV": 13, "2 eV": 11, "3 eV": 11, "5 eV": 3.7}, "plasmonic_quality_−ε1/ε2_at_633_nm": 0.6, "colour_CIELAB": {"L*": 80, "a*": 1, "b*": 5, "C*": 5}, "sunlight_absorbed_by_an_opaque_piece_percent": 31, "daylight_through_a_10_nm_film_percent": 34, "width_of_hyperbolic_range_eV": 0.0, "absorption_of_a_small_sphere_in_water_um2_per_um3": {"400 to 700 nm": 23, "700 to 1350 nm": 4.9}, "mean_interband_ε2_from_800_to_2500_nm": 24}, "ground_state": {"method": "r²SCAN", "program": "dft", "energy_above_hull_meV_per_atom": 44, "magnetic_order": "ferromagnetic", "kind_of_order_is_decided_in_this_method": false}, "notes_on_the_results": {"notes": ["The free electrons' plasma energy is 6.28 eV (6.3 across c and 6.2 along c). The mean ε₁ first rises through zero at 7.55 eV, but with an ε₂ of 2.2 that is too damped to count as a plasmon. With such a loss a zero counts only if its width is under a fifth of its energy, and this one's width is 5.41 eV. The lowest zero that is sharp, or has little loss, is the plasmon at 14.29 eV.", "The mean ε₂ of the transitions between bands is already over 1 at 0.3 eV, the lowest energy that is looked at, so no onset is given. A clear window, in which it stays under 1 just above the plasmon, is looked for only where the plasmon lies under 5 eV.", "At 633 nm, by axis, ε is −8.7 + 9.8i across c and −2.9 + 15i along c. Depending on the polarisation, it reflects 65% across c and 53% along c, a contrast of 12 points.", "The absorption of a small sphere of it in water has no strong, clear peak between 0.5 and 5 eV, but rises to 128 μm² per μm³ by 5 eV. The sphere's plasmon needs ε₁ near −3.5 and a small ε₂.", "The remaining notes are on the crystal's structure and ground state.", "The magnetic order is undecided, since the lowest states are too close to rank with confidence. DFT often gives a metal weak moments that the real one lacks, so this one's may not be real."]}, "run_times": {"this_property": ["r²SCAN single point with independent-particle optics (4 atoms, 3,872 k-points, 968-point k-mesh for the optics, 59 bands, k·p interpolation between the k-points, spin-polarised): 2.5 min on 4 vCPUs (Intel Xeon)."]}}